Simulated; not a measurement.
{"formula": "Ca4Al6O12S", "space_group": "I-43m", "property": "lattice thermal conductivity", "of": {"temperature_K": 600}, "method": {"name": "the phonons' Boltzmann equation with three-phonon, four-phonon and isotope scattering, and wave-like tunnelling between branches, on forces from r²SCAN", "program": "The DFT code, phono3py 4.13 and FourPhonon 1.3, with our own scripts for the force constants and the isotopes' scattering", "known_error": "In our test of r²SCAN near 300 K on 7 crystals with such strongly damped phonons, it was typically a factor of 1.4 from the measured value, and mostly too low. Our tests used an earlier version of our scripts."}, "notes": ["The crystal is taken as perfectly ordered, and any mixing of its elements on one kind of site, as in a solid solution, would usually lower the conductivity, and greatly if their masses differ widely.", "The conductivity is a mean over directions, for the perfect lattice as it is at 0 K, whether or not that survives to this temperature.", "The force constants were fitted to the forces in 48 randomly displaced supercells, with Born charges found by perturbation theory with r²SCAN.", "The strongest bonds set the cubic forces' share, which says little of a loosely held atom.", "The carriers' medians are weighted by the heat that each mode carries, and that of the free path needn't be the product of the other two. These medians follow whichever modes still carry the heat, so more scattering can raise them.", "Branches are counted from the lowest at each wavevector.", "The phonons' mesh has 343 wavevectors, and a listed mode's share of the heat is that of all its equivalent wavevectors together. The modes nearest Γ also stand for the longer waves that the mesh misses, so their shares, and those of the lowest frequencies, depend on the mesh. The four-phonon rates are sampled at random, so the lifetime and share of a mode that is scattered mostly that way can be far off.", "Tunnelling between branches is in the conductivity, and is left out of the shares of the heat and of the medians.", "The grains' walls are taken to scatter every phonon.", "Wavevectors q are in the reciprocal axes of the conventional cell.", "The remaining notes are on the crystal's structure and ground state.", "The gap in r²SCAN is typically 20 to 30% too narrow, by our tests."], "caution": "Some of these results are doubtful; see the notes after them.", "structure": {"cell": {"a": 9.023}, "sites": [["Ca", "8c", 0.1777, 0.1777, 0.1777], ["Al", "12d", 0.25, 0.5, 0], ["O", "24g", 0.1461, 0.1461, 0.4253], ["S", "2a", 0, 0, 0]], "relaxed_in": "r²SCAN", "starting_structure": "a calculated one from the Materials Project"}, "values": {"conductivity_W_per_m_K": 2.6, "isotopically_pure_conductivity_W_per_m_K": 2.6, "conductivity_in_100_nm_grains_W_per_m_K": 2.1, "frequency_below_which_heat_is_carried_in_100_nm_grains_cm-1": {"50%": 93, "90%": 402}, "percent_of_heat_by_the_lowest_three_branches_in_100_nm_grains": 46, "lattice_thermal_diffusivity_mm2_per_s": 1.1, "isochoric_heat_capacity_MJ_per_m3_K": 2.33, "heat_carriers": {"median_free_path_nm": null, "median_speed_km_per_s": 3.0, "median_lifetime_ps": null, "percent_of_heat_capacity_that_carries_half_the_heat": null}, "frequency_below_which_heat_is_carried_cm-1": {"50%": 55, "90%": 354}, "percent_of_heat_by_frequency_cm-1": {"0 to 50": 44, "50 to 100": 22, "100 to 150": 10, "150 to 200": 5, "200 to 250": 3, "250 to 300": 3, "300 to 350": 2, "350 to 400": 3, "400 to 450": 1, "450 to 500": 2, "over 500": 5}, "percent_of_heat_by_branch": {"1": 30, "2": 21, "3": 8, "4": 2, "5": 3, "6": 5, "7 to 69": 32}, "modes_that_carry_the_most_heat": [{"branch": 1, "at": "q = (1/7, 1/7, 0)", "equivalent_wavevectors": 12, "frequency_cm-1": 23, "speed_km_per_s": 3.0, "lifetime_ps": null, "percent_of_heat": null}, {"branch": 2, "at": "q = (1/7, 1/7, 0)", "equivalent_wavevectors": 12, "frequency_cm-1": 30, "speed_km_per_s": 3.9, "lifetime_ps": null, "percent_of_heat": null}, {"branch": 3, "at": "q = (1/7, 1/7, 0)", "equivalent_wavevectors": 12, "frequency_cm-1": 55, "speed_km_per_s": 6.8, "lifetime_ps": null, "percent_of_heat": null}, {"branch": 1, "at": "q = (2/7, 1/7, 1/7)", "equivalent_wavevectors": 24, "frequency_cm-1": 42, "speed_km_per_s": 3.0, "lifetime_ps": null, "percent_of_heat": null}, {"branch": 6, "at": "q = (2/7, 1/7, 1/7)", "equivalent_wavevectors": 24, "frequency_cm-1": 94, "speed_km_per_s": 5.5, "lifetime_ps": null, "percent_of_heat": null}, {"branch": 1, "at": "q = (2/7, 2/7, 0)", "equivalent_wavevectors": 12, "frequency_cm-1": 44, "speed_km_per_s": 2.7, "lifetime_ps": null, "percent_of_heat": null}, {"branch": 2, "at": "q = (2/7, 1/7, 1/7)", "equivalent_wavevectors": 24, "frequency_cm-1": 45, "speed_km_per_s": 3.2, "lifetime_ps": null, "percent_of_heat": null}, {"branch": 2, "at": "q = (2/7, 0, 0)", "equivalent_wavevectors": 6, "frequency_cm-1": 40, "speed_km_per_s": 3.6, "lifetime_ps": null, "percent_of_heat": null}], "heat_capacity_weighted_anharmonic_linewidth_percent_of_frequency": 4.6, "that_linewidth_without_four_phonon_scattering_percent": 3.1, "cubic_forces_at_classical_thermal_displacements_percent_of_harmonic": 21, "four_phonon_percent_of_heat_carrying_phonons_scattering": 23, "tunnelling_percent_of_conductivity": 28}, "ground_state": {"method": "r²SCAN", "program": "dft", "energy_above_hull_meV_per_atom": 11, "magnetic_order": "none"}, "notes_on_the_results": {"notes": ["The isotopes' scattering is by Tamura's formula, with each atom's density of modes from our own sum over 14,492 wavevectors, in place of phono3py's widths. The Boltzmann equation's time includes two further solutions that were made as checks.", "The conductivity may not be converged, since the mesh of phonons has only 343 wavevectors.", "In a piezoelectric crystal single modes' lifetimes are sensitive to the dynamical quadrupoles, which are left out. So the listed modes have no lifetimes or shares of the heat, and only the speed is given for the carriers.", "The conductivity would be 27% higher without four-phonon scattering, and unchanged in the relaxation-time approximation.", "Our own correction for the longest sound waves, which phono3py's mesh samples poorly, gives 13% of the conductivity.", "Tunnelling isn't calculated again for the mean values without four-phonon scattering, with one isotope of each element and in grains, but is held at 0.75 W/(m K).", "By the fitted force constants, the lowest optical mode at Γ is 64 cm⁻¹, with 47% of its kinetic energy on O, 38% on Ca and 15% on Al; and the lowest mode of the waves that double the cell, at N, is 57 cm⁻¹, with 36% of its kinetic energy on O, 31% on Ca, 17% on Al and 16% on S.", "At 600 K its phonons are strongly damped. Heat then also shifts their frequencies, which is left out, and can change the value by a third or more.", "A separate calculation of its harmonic spectrum, by frozen waves, found no imaginary mode at its own wavevectors."]}, "run_times": {"this_property": ["Drawing of randomly displaced supercells: 2 s on 4 vCPUs (Intel Xeon).", "r²SCAN single point, 46 runs: from 6 s (92 atoms, 2 k-points) to 33 s (115 atoms, 2×2×2 k-mesh) on 16 vCPUs (AMD EPYC), summing to 8.4 min.", "r²SCAN single point, 6 runs: from 11 s (92 atoms, 1 k-point) to 20 s (115 atoms, 1 k-point) on 4 vCPUs (AMD EPYC), summing to 91 s.", "r²SCAN DFPT permittivity and Born charges with their ground state (23 atoms, 3×3×3 k-mesh, further k-points of its own for the field's response): 15 s on 16 vCPUs (AMD EPYC).", "phono3py and FourPhonon, phonon Boltzmann transport with three-phonon scattering and randomly sampled four-phonon processes, after a fit of force constants to given forces (23 atoms, 343 three-phonon q-points): 2.6 min on 16 vCPUs (AMD EPYC).", "Together these used 3.1 vCPU-hours."]}}